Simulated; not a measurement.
{"formula": "TlFePuO6", "space_group": "C2/c", "property": "magnetic ground state among collinear orders", "method": {"name": "r²SCAN+U (U = 2.5 eV on Fe and 1 eV on Pu)", "program": "dft", "known_error": "On oxides and halides with a U in our tests, it told rightly whether a magnet has a net moment or is an antiferromagnet in 158 of 184, missed measured ordered moments by 0.3 μB on average, and gave an order to 10 of 11 that really have none."}, "notes": ["The moments are spins alone, and a site's is that within a sphere whose radius is about 0.4 of its atom's shortest bond.", "A label such as O2 counts that element's sites, in the structure's order.", "The values with spin–orbit coupling rest on a further run, with no atom moved and the spins started along c. All the others leave it out. A small change in an actinide's spin doesn't show that the coupling matters little.", "The moments on plutonium are the spins alone, without the orbital moment, which opposes the spin and is usually as large or larger. The real moments on plutonium, and their order, may be quite different, or they may vanish.", "In our tests on oxides, the gap in r²SCAN with a U missed measured ones by 0.5 eV on average, and was about as often too wide as too narrow.", "With spin–orbit coupling a gap in r²SCAN+U is usually too narrow, so it needn't be nearer the real one than the gap without."], "caution": "Some of these results are doubtful; see the notes after them.", "structure": {"cell": {"a": 5.579, "b": 9.018, "c": 9.53, "beta": 91.14}, "sites": [["Tl", "4a", 0, 0, 0], ["Fe", "4e", 0, 0.3086, 0.25], ["Pu", "4e", 0, 0.6494, 0.25], ["O", "8f", 0.1395, 0.4853, 0.1393], ["O", "8f", 0.1553, 0.1628, 0.128], ["O", "8f", 0.1803, 0.1981, 0.6427]], "relaxed_in": "r²SCAN+U (U = 2.5 eV on Fe and 1 eV on Pu)", "starting_structure": "a calculated one from the Alexandria database"}, "values": {"magnetic_order": "antiferromagnetic", "kind_of_order_is_decided_in_this_method": true, "net_moment_μB_per_formula_unit": 0.0, "site_moments_μB": {"Fe": [3.92, -3.92], "Pu": [2.05, -2.05], "O2": [0.1, -0.1], "O1": [0.18, -0.18]}, "with_spin_orbit": {"sizes_of_spin_moments_μB": {"Fe": 3.92, "Pu": 1.88, "O": {"from": 0.0, "to": 0.16}}}, "without_it_on_the_same_k_points": {"sizes_of_spin_moments_μB": {"Fe": 3.92, "Pu": 2.05, "O": {"from": 0.01, "to": 0.18}}}, "list_of_orders": [{"order": "the ground state's order (spins opposed in all of the Fe–Pu pairs at 3.07 Å, none at 3.14 Å and all at 4.77 Å)", "energy_meV_per_magnetic_atom": -3.2}, {"order": "spins opposed in all of the Fe–Pu pairs at 3.07 Å, none at 3.14 Å and half at 4.77 Å", "energy_meV_per_magnetic_atom": -1.8}, {"order": "spins opposed in none of the Fe–Pu pairs at 3.07 Å, none at 3.14 Å and all at 4.77 Å", "energy_meV_per_magnetic_atom": -0.8}, {"order": "spins opposed in none of the Fe–Pu pairs at 3.07 Å, none at 3.14 Å and half at 4.77 Å", "energy_meV_per_magnetic_atom": -0.4}, {"order": "parallel spins", "energy_meV_per_magnetic_atom": 0}, {"order": "Fe opposed to Pu (spins opposed in all of the Fe–Pu pairs at 3.07 Å, all at 3.14 Å and all at 4.77 Å)", "energy_meV_per_magnetic_atom": 8.2}]}, "ground_state": {"method": "r²SCAN+U", "program": "dft", "energy_above_hull_meV_per_atom": 156}, "notes_on_the_results": {"notes": ["By their coarse meshes of k-points, the list's energies can be several meV off.", "The crystal's relaxation began in space group P-31c with 18 atoms in the primitive cell, and didn't keep that symmetry.", "Spins are opposed in all of the Fe–Pu pairs at 3.07 Å and in none at 3.14 Å.", "This is the lowest state found from 23 collinear starts. The list's distances and energies, per Fe or Pu atom, are from rougher runs with fewer k-points, on the structure relaxed from parallel spins. With the two compared states relaxed and with the full k-points, this state lies 3.5 meV per Fe or Pu atom below parallel spins. The list leaves out further states, from −0.3 up.", "The electrons with a U may settle in several states, and this is the lowest that a search found in this cell. The orbitals with a U have less symmetry than the starting structure, and the atoms were free to follow. An order of f orbitals can distort a crystal far more here than it really does.", "The ground state's band edges weren't searched for again with spin–orbit coupling, so its gap with that may be too wide."]}}